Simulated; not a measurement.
{"formula": "K2ThMo3O12", "space_group": "C2/c", "property": "spin–orbit splittings at the band edges", "method": {"name": "r²SCAN with spin–orbit coupling", "program": "dft", "known_error": "In our tests on 11 semiconductors with no atom heavier than tellurium, r²SCAN's split-off energies were typically 5% under the measured ones (in Carrier and Wei, arXiv:cond-mat/0403409), while its gaps are usually too narrow, and its spin splittings have had only one test against measurement (Sakano et al., arXiv:1205.3005)."}, "notes": ["The bands, and so the gap, were made self-consistent with spin–orbit coupling, with no atom moved.", "The crystal has an inversion, which with time reversal keeps every level twofold, so no band's spins are split.", "Coordinates of k are in the reciprocal axes of the conventional cell.", "The remaining notes are on the crystal's structure and ground state.", "In a wide-gap oxide of Ti, V, Nb, Ta, Mo or W, the gap in r²SCAN is typically 0 to 15% below the measured edge of absorption, by our tests."], "caution": "The crystal's structure or ground state is in some doubt; see the notes after the results.", "structure": {"cell": {"a": 17.741, "b": 12.122, "c": 5.371, "beta": 105.65}, "sites": [["K", "8f", 0.1676, 0.1221, 0.4225], ["Th", "4e", 0, 0.3714, 0.25], ["Mo", "4e", 0, 0.8571, 0.25], ["Mo", "8f", 0.1562, 0.3898, 0.8973], ["O", "8f", 0.0424, 0.2272, 0.5405], ["O", "8f", 0.0734, 0.0606, 0.9346], ["O", "8f", 0.074, 0.4604, 0.6516], ["O", "8f", 0.1084, 0.3121, 0.0971], ["O", "8f", 0.2062, 0.3009, 0.7509], ["O", "8f", 0.2229, 0.4729, 0.1115]], "relaxed_in": "r²SCAN", "starting_structure": "a measured one from the Crystallography Open Database"}, "values": {"r²SCAN_gap_without_the_coupling_eV": 3.99, "r²SCAN_gap_with_the_coupling_eV": 3.99, "valence_top_at": "zone-boundary point k = (0.5, 0.5, 0)", "conduction_bottom_at": "Γ", "valence_spin_splitting_meV": 0, "valence_spin_splitting_coefficient_α_eV_Å": 0, "conduction_spin_splitting_meV": 0, "conduction_spin_splitting_coefficient_α_eV_Å": 0}, "ground_state": {"method": "r²SCAN", "program": "dft", "energy_above_hull_meV_per_atom": 0, "magnetic_order": "none"}, "notes_on_the_results": {"notes": ["Without the coupling, neither edge is a threefold level that lies clear of the other bands, so no split-off energy is given.", "The remaining notes are on the crystal's structure and ground state.", "Learned potentials relaxed some other structures of this formula and put them higher, and DFT didn't calculate them, so one may still be lower."]}, "run_times": {"this_property": ["r²SCAN+SOC single point with band energies (36 atoms, 24 k-points, with a search for the band edges over many further k-points): 56 s on 16 vCPUs (AMD EPYC)."]}}